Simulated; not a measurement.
{"formula": "YGaO3", "space_group": "P6_3cm", "property": "quasiparticle band gap", "method": {"name": "G₀W₀ from r²SCAN, without phonons or spin–orbit coupling, but for the values that name the coupling", "program": "dft", "known_error": "In our tests on 25 oxides such as SnO₂, CaO and LaAlO₃, G₀W₀ from r²SCAN missed 12 measured band gaps by 0.4 eV on average, either way, and lay 0.3 above 13 edges of absorption."}, "notes": ["For the gap with spin–orbit coupling, each band edge is moved as the coupling moves it in r²SCAN.", "Excitons absorb light below this gap: by some tens of meV in a covalent semiconductor, by up to several tenths of an eV in an oxide, and by 1 to 4 eV where molecular ions or separate groups, such as NO₂⁻ or VO₄³⁻, hold them.", "The DFT code gives the quasiparticle levels, and our own scripts extrapolate them in plane waves and k-points and interpolate them onto a denser mesh of k-points.", "Coordinates of k are in the reciprocal axes of the conventional cell.", "The remaining notes are on the crystal's structure and ground state.", "A real form can lie above another if it is made at high pressure or temperature. DFT can also misrank two forms, as r²SCAN puts rutile above anatase, and hcp Co above bcc."], "caution": "Some of these results are doubtful; see the notes after them.", "values": {"band_gap_eV": 5.36, "gap_type": "direct, or nearly so", "valence_top_at": "Γ", "conduction_bottom_at": "Γ", "least_direct_gap_eV": 5.36, "numerical_error_eV": 0.08, "quasiparticle_weight_at_valence_top": 0.78, "quasiparticle_weight_at_conduction_bottom": 0.84, "gap_between_the_same_states_in_r²SCAN_eV": 3.68, "gap_between_the_same_states_with_bare_exchange_eV": 12.9, "band_gap_with_spin_orbit_eV": 5.36, "least_direct_gap_with_spin_orbit_eV": 5.36}, "structure": {"cell": {"a": 6.052, "c": 11.622}, "sites": [["Y", "2a", 0, 0, 0], ["Y", "4b", "1/3", "2/3", 0.0409], ["Ga", "6c", 0.3343, 0, 0.2743], ["O", "2a", 0, 0, 0.2957], ["O", "4b", "1/3", "2/3", 0.2566], ["O", "6c", 0.3071, 0, 0.1124], ["O", "6c", 0.3591, 0, 0.4353]], "relaxed_in": "r²SCAN", "starting_structure": "a calculated one from the Materials Project"}, "ground_state": {"method": "r²SCAN", "program": "dft", "energy_above_hull_meV_per_atom": 38, "band_gap_eV": 3.68, "magnetic_order": "none"}, "notes_on_the_results": {"notes": ["Other k-points, in another valley or along a flat band, lie so near an edge in energy that whether the gap is direct is too close to tell. Taken at face value, the valence band is about as high at a point near k = (0.38, 0.05, 0) as at Γ.", "On 24 k-points, with the screening and the empty bands cut off at 100 eV, G₀W₀'s gap is an unconverged 4.93 eV. Extrapolating the mesh, from 8 and 24 points, changes that by 0.00 eV. Extrapolating the basis, by runs with harder PAW files and cutoffs of up to 260 eV on a coarser mesh, and by a remainder that is fitted to higher cutoffs in small cells, changes it by +0.43 eV. The numerical error is about ±0.08 eV, mostly from the basis.", "Spin–orbit coupling changes r²SCAN's gap by under 0.02 eV.", "The remaining notes are on the crystal's structure and ground state.", "Another structure of this formula, one built by analogy in space group Pnma, lies 7 meV per atom below the crystal."]}, "run_times": {"this_property": ["G₀W₀@r²SCAN quasiparticle energies with their ground state, 3 runs (30 atoms): from 21 s (4 k-points, 963 bands, 100 eV screening cutoff) to 49 s (4 k-points, 1,051 bands, 105 eV screening cutoff) on 4 vCPUs (AMD EPYC), summing to 2.0 min.", "G₀W₀@r²SCAN quasiparticle energies with their ground state, 2 runs (30 atoms): 37 s (4 k-points, 1,925 bands, 165 eV screening cutoff) and 2.9 min (24 k-points, 963 bands, 100 eV screening cutoff) on 16 vCPUs.", "G₀W₀@r²SCAN quasiparticle energies with their ground state (30 atoms, 4 k-points, 3,660 bands, 260 eV screening cutoff): 2.9 min on 60 vCPUs (AMD EPYC).", "r²SCAN single point with band energies, 2 runs (30 atoms, 32 k-points): 11 s (bands at 4 k-points) and 16 s (bands at 1 k-point) on 4 vCPUs.", "r²SCAN+SOC single point with band energies (30 atoms, 32 k-points, with a search for the band edges over many further k-points): 2.0 min on 16 vCPUs (Intel Xeon).", "Together these used 4.5 vCPU-hours."]}}